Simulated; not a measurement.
{"formula": "C4H4B2N20", "space_group": "P-1", "property": "band gap", "method": {"name": "HSE06, without phonons or spin–orbit coupling, but for the values that name the coupling", "program": "dft", "known_error": ""}, "notes": ["Coordinates of k are in the reciprocal axes of the conventional cell."], "structure": {"cell": {"a": 6.69, "b": 7.056, "c": 8.08, "alpha": 65.34, "beta": 84.32, "gamma": 85.09}, "sites": [["C", "2i", 0.008, 0.4553, 0.1778], ["C", "2i", 0.1463, 0.417, 0.9193], ["H", "2i", 0.0165, 0.419, 0.3208], ["H", "2i", 0.2643, 0.3485, 0.8574], ["B", "2i", 0.3274, 0.2187, 0.2202], ["N", "2i", 0.1249, 0.7374, 0.3666], ["N", "2i", 0.1522, 0.3739, 0.0965], ["N", "2i", 0.1712, 0.8898, 0.3641], ["N", "2i", 0.1911, 0.8963, 0.9055], ["N", "2i", 0.2171, 0.045, 0.3774], ["N", "2i", 0.3611, 0.8711, 0.9027], ["N", "2i", 0.3871, 0.2986, 0.5986], ["N", "2i", 0.4058, 0.3166, 0.4518], ["N", "2i", 0.4368, 0.3453, 0.2926], ["N", "2i", 0.4582, 0.1509, 0.0902]], "relaxed_in": "r²SCAN+rVV10", "starting_structure": "a measured one from the Crystallography Open Database"}, "values": {"band_gap_eV": 2.91, "gap_type": "indirect", "valence_top_at": "zone-boundary point k = (0.5, 0, 0.5)", "conduction_bottom_at": "Γ", "least_direct_gap_eV": 2.96, "least_direct_gap_at": "zone-boundary point k = (0, 0, 0.5)", "band_gap_with_spin_orbit_eV": 2.92}, "ground_state": {"method": "r²SCAN+rVV10", "program": "dft", "energy_above_hull_meV_per_atom": 525, "band_gap_eV": 2.01, "magnetic_order": "none"}, "notes_on_the_results": {"notes": ["The gap with spin–orbit coupling is HSE06's, plus the 0.01 eV that the coupling adds to the gap in r²SCAN on this structure.", "The remaining notes are on the crystal's structure and ground state.", "Its volume ends 5% smaller than in the measured structure from which it began. The calculation leaves out thermal and zero-point expansion."]}, "run_times": {"this_property": ["HSE06 single point with band energies (30 atoms, 36 k-points, bands at 6 k-points): 20 s on 16 vCPUs (AMD EPYC).", "r²SCAN single point, 2 runs (30 atoms): 4 s (36 k-points) and 8 s (120 k-points) on 16 vCPUs (AMD EPYC).", "r²SCAN single point with band energies, 2 runs (30 atoms, 36 k-points): 8 s (bands at 125 k-points) and 22 s (bands at 51 k-points) on 16 vCPUs.", "r²SCAN+SOC single point with band energies (30 atoms, 36 k-points, with a search for the band edges over many further k-points): 11 s on 16 vCPUs (AMD EPYC).", "Together these used 19 vCPU-minutes.", "Of these, the runs added for a study of the band edges with spin–orbit coupling (methods run: r²SCAN, r²SCAN+SOC) used 14 vCPU-minutes.", "A calculation may also rest on runs that weren't added for it."]}}